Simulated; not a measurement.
{"formula": "GaCrF6", "space_group": "R-3", "property": "Bader charges", "method": {"name": "r²SCAN+U (U = 1 eV on Cr), with Bader's analysis of the density", "program": "our DFT code", "known_error": "In our tests on over 100 crystals, our DFT code's and VASP's mean charges of an element differed by 0.01 e in the median, and by about 0.3 e at most, in perchlorates, where our DFT code's match a calculation with all the electrons."}, "notes": ["A Bader charge is not an oxidation state: in a salt it's usually smaller, and in an alloy it also counts how the atoms share the space.", "Our own script averages the atoms' charges, and gives any maximum of the density on a bond between two like atoms of a non-metal or metalloid to those atoms.", "The remaining notes are on the crystal's structure and ground state.", "In our tests on five chlorides and bromides, the gap in r²SCAN with a U was up to 1.5 eV too narrow. We have tested no fluoride, whose gap may be several eV too narrow.", "r²SCAN+U can choose the wrong magnetic order, or give one to a crystal that really has none."], "values": {"mean_charges_e": {"Ga": 2.24, "Cr": 2.11, "F": -0.73}, "mean_basin_volumes_Å3": {"Ga": 6.4, "Cr": 7.5, "F": 13.2}}, "structure": {"cell": {"a": 4.938, "c": 13.195}, "sites": [["Ga", "3a", 0, 0, 0], ["Cr", "3b", 0, 0, 0.5], ["F", "18f", 0.0023, 0.3776, 0.7494]], "relaxed_in": "r²SCAN+U (U = 1 eV on Cr)", "starting_structure": "a calculated one, made by putting other elements into a structure from the Materials Project or the Crystallography Open Database and relaxing it with the learned potential PET-OMat"}, "ground_state": {"method": "r²SCAN+U", "program": "our DFT code", "energy_above_hull_meV_per_atom": 1, "magnetic_order": "ferromagnetic"}, "run_times": {"this_property": ["Our DFT code, r²SCAN+U single point with Bader charges (8 atoms, 8×8×8 k-mesh, spin-polarised): 37 s on 4 vCPUs (AMD EPYC)."]}}